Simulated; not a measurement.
{"series": "The hop of an interstitial Si in crystals with a gap, at the charge 0", "what_changes": "the host", "about": "These values are gathered from the members' own records, and the series may have further members that aren't given here. A pair of members is compared in the methods that have both. The methods disagree on it if two put it in opposite orders, each by more than any stated margin, and it's otherwise too close to tell if one is within that margin. Signs are counted likewise. A percentage is null where the mean size is within the margin. Agreement between methods doesn't show that they're right.", "quantities": [{"quantity": "the migration volume, in Å³", "methods_and_checks": ["Plane-wave PAW DFT, from supercells' stresses, with each method on its own lattice. This kind missed its check against measurements. The main methods missed five measured migration volumes, all small, by 93% of their mean size on average. Only one was in a host with a gap, germanium, where r²SCAN has the right sign but over twice the size. No saddle's anisotropy was checked. A migration volume can depend on the supercell's size, mostly in oxides and Ge. In r²SCAN a larger supercell changed 13 of 77 migration volumes by over 10% and 0.5 Å³, with a median of 19% among those. Ten of them were among the 32 in oxides, and two among the five in Ge."], "members": [{"member": "bixbyite Y2O3"}, {"member": "diamond", "note": "By the search, a change of spin on the way could lower the barrier. In its lowest form the added Si has taken a site of C, and the lattice nearby has made room for the C that it ousted.", "r²SCAN": -1.6}, {"member": "fluorite-type CaF2", "note": "The atom that moves most is F."}, {"member": "hexagonal La2O3"}, {"member": "polar orthorhombic HfO2", "note": "The atom that moves most is O."}, {"member": "rhombohedral LaAlO3", "note": "The atom that moves most is O. This volume probably depends on the supercell."}, {"member": "wurtzite AlN", "HSE06": -1.8, "PBEsol": -1.9}, {"member": "zinc-blende AlAs", "note": "By the search, a change of spin on the way could lower the barrier.", "HSE06": 1.8, "DD-r²SCAN": 1.9}, {"member": "zinc-blende BAs", "note": "The atom that moves most is B.", "r²SCAN": -2.3, "HSE06": -1.9, "PBEsol": -2.3}, {"member": "zinc-blende BN", "note": "The atom that moves most is B. In its lowest form the added Si has taken a site of B, and the lattice nearby has made room for the B that it ousted.", "r²SCAN": 2.8, "PBEsol": 2.5}, {"member": "zinc-blende CdTe", "r²SCAN": -3.8, "HSE06": -3.8, "PBEsol": -3.8}, {"member": "zinc-blende GaAs", "note": "In its lowest form the added Si has taken a site of As, and the lattice nearby has made room for the As that it ousted.", "r²SCAN": -2.5, "PBEsol": -2.1}, {"member": "zinc-blende GaP", "note": "In its lowest form the added Si has taken a site of P, and the lattice nearby has made room for the P that it ousted.", "r²SCAN": -5.7}, {"member": "zinc-blende GaSb", "note": "In its lowest form the added Si has taken a site of Sb, and the lattice nearby has made room for the Sb that it ousted.", "r²SCAN": 12.5, "HSE06": 12.2, "PBEsol": 15.2}, {"member": "zinc-blende ZnS", "note": "The atom that moves most is S.", "r²SCAN": -2.1, "PBEsol": -1.8}, {"member": "zinc-blende ZnSe", "r²SCAN": -2.8, "HSE06": -2.7, "PBEsol": -2.1}, {"member": "zinc-blende ZnTe", "r²SCAN": -5.9, "HSE06": -6.8, "PBEsol": -6.3}, {"member": "α-Al2O3", "note": "The atom that moves most is O."}, {"member": "θ-Al2O3"}]}]}